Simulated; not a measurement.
{"formula": "C2H6CoO6", "space_group": "P2_1/c", "property": "relaxed structure and formation energy", "method": {"name": "r²SCAN+U+rVV10 (U = 2.3 eV on Co)", "program": "dft", "known_error": "On molecular and organic crystals with hydrogen in our tests, none with a Hubbard U, it put 14 formation energies 0.1 eV per atom below their measured enthalpies, and made volumes 5% too small, on average. Its competing phases and elements may have used one too. Put on one zero, their energies agreed within 0.13 meV per atom in nine of ten, but about one magnetic run in fifty ended in another state."}, "notes": ["A learned potential took the relaxation's first steps, and DFT finished it. No distortion of lower symmetry was looked for, except any that an order of spins or orbitals brings, so the crystal may be unstable against one.", "The hull is built from a list of measured and predicted phases of these elements, in the same method. Most of those were relaxed by a learned potential and then loosely by DFT, which in a few left the potential's cell as it was.", "The energies of the metals with a U, and of O₂, F₂ and Cl₂, each have a shift that is fitted to measured formation enthalpies.", "The formation energy leaves out zero-point energy, which matters with so much hydrogen.", "An organic compound can lie far above the hull and still keep, since its bonds change only over high barriers.", "The groups are judged by their atoms' distances, and leave out bonds to metals.", "A label such as Co1 counts that element's sites, in the structure's order.", "The formation energy is relative to Co's fitted energy, H₂ molecules, graphite and O₂'s fitted energy.", "Our list of phases has no other structure of this formula, so none was compared.", "In our tests on oxides, the gap in r²SCAN with a U missed measured ones by 0.5 eV on average, and was about as often too wide as too narrow.", "r²SCAN+U+rVV10 can choose the wrong magnetic order, or give one to a crystal that really has none."], "caution": "Some of these results are doubtful; see the notes after them.", "values": {"formation_energy_eV_per_atom": -1.071, "energy_above_hull_meV_per_atom": 82, "band_gap_eV": 3.63, "gap_is_direct": true, "least_direct_gap_eV": 3.63, "density_g_per_cm3": 2.23, "volume_Å3_per_atom": 9.19, "magnetic_order": "antiferromagnetic", "kind_of_order_is_decided_in_this_method": true, "net_moment_μB_per_formula_unit": 0.0, "covalent_groups_of_non_metals_per_formula_unit": {"H2O": 2, "CHO2": 2}, "dimensions_of_bonding": 3, "is_polar": false, "nearest_neighbours_Å": {"H–O": 0.98, "H–C": 1.1, "C–O": 1.26, "Co–O": 2.05}, "neighbours": {"Co1 and Co2": "6 O at 2.05 to 2.16 Å [CoO₆ octahedron, angles 85 to 95°]", "H1, H4 and H5": "1 O at 0.98 to 0.99 Å, facing 1 O at 1.69 to 1.74 Å (O–H···O 164 to 179°)", "H2 and H6": "1 C at 1.10 Å", "H3": "1 O at 0.98 Å, facing 1 O at 1.76 Å (O–H···O 169°)", "C1 and C2": "1 H at 1.10 Å and 2 O at 1.26 Å (O–C–O 123 to 124°)", "O1, O4, O5 and O6": "1 C at 1.26 Å and 1 Co at 2.06 to 2.16 Å (C–O–Co 119 to 133°)", "O2 and O3": "2 H at 0.98 to 0.99 Å (107 to 108° apart) and 1 Co at 2.05 to 2.11 Å"}, "lowest_mixture_of_other_formulas": [{"formula": "H2O", "space_group": "R-3", "share_of_atoms": 0.6, "formation_energy_eV_per_atom": -1.085, "structure_is_from": "the Materials Project"}, {"formula": "CoCO3", "space_group": "R-3c", "share_of_atoms": 0.333, "formation_energy_eV_per_atom": -1.506, "structure_is_from": "the Materials Project"}, {"formula": "C", "share_of_atoms": 0.067}], "energy_above_that_mixture_meV_per_atom": 82}, "measured": ["Measured at 100 K: a = 8.661 Å, b = 7.118 Å, c = 9.267 Å and β = 97.42° (Thakur et al., Journal of Solid State Chemistry, 2019; COD 1561650). The relaxed volume is 2.7% smaller. In the measured cell, the relaxed fractional coordinates put every atom but H within 0.15 Å of its measured place, and every H within 0.29 Å. A measured place of H is often rough, above all where it was found with X-rays, which hardly see H and put it too near the atom that it is bonded to.", "Measured: volume 9.44 Å³/atom (100 K, diffraction)."], "structure": {"cell": {"a": 8.612, "b": 7.022, "c": 9.19, "beta": 97.24}, "sites": [["Co", "2a", 0, 0, 0], ["Co", "2d", 0.5, 0, 0.5], ["H", "4e", 0.036, 0.1563, 0.2759], ["H", "4e", 0.1699, 0.0347, 0.616], ["H", "4e", 0.2029, 0.0956, 0.2351], ["H", "4e", 0.2628, 0.6134, 0.446], ["H", "4e", 0.2886, 0.1054, 0.9802], ["H", "4e", 0.4139, 0.7345, 0.7402], ["C", "4e", 0.1722, 0.6078, 0.0664], ["C", "4e", 0.472, 0.2066, 0.2149], ["O", "4e", 0.0608, 0.7187, 0.0821], ["O", "4e", 0.0941, 0.1195, 0.1944], ["O", "4e", 0.2201, 0.0146, 0.9216], ["O", "4e", 0.2868, 0.6504, 0.9991], ["O", "4e", 0.4056, 0.0922, 0.2919], ["O", "4e", 0.4141, 0.2415, 0.5882]], "relaxed_in": "r²SCAN+U+rVV10 (U = 2.3 eV on Co)", "before_relaxation": {"source": "a measured one from the Crystallography Open Database", "space_group": "P2_1/c", "cell": {"a": 8.661, "b": 7.118, "c": 9.267, "beta": 97.42}, "sites": [["Co", "2a", 0, 0, 0], ["Co", "2d", 0.5, 0, 0.5], ["H", "4e", 0.038, 0.147, 0.263], ["H", "4e", 0.175, 0.009, 0.5979], ["H", "4e", 0.181, 0.095, 0.228], ["H", "4e", 0.26, 0.574, 0.438], ["H", "4e", 0.279, 0.094, 0.973], ["H", "4e", 0.438, 0.723, 0.736], ["C", "4e", 0.1753, 0.6154, 0.0631], ["C", "4e", 0.465, 0.2208, 0.2238], ["O", "4e", 0.0629, 0.7227, 0.0771], ["O", "4e", 0.0884, 0.1074, 0.1978], ["O", "4e", 0.2211, 0.023, 0.9259], ["O", "4e", 0.2911, 0.6574, 0.9999], ["O", "4e", 0.4028, 0.1014, 0.2968], ["O", "4e", 0.4099, 0.2281, 0.5975]]}}, "notes_on_the_results": {"notes": ["Without a learned potential's first steps, DFT ends in a similar structure, which isn't clearly lower.", "The relaxed crystal is itself among the listed phases, one from the Materials Project, and the Materials Project or the COD lists a sample in its space group.", "Occupations of the d shells' natural orbitals, out of 1 for each spin, with U = 2.3 eV on Co: Co1, majority 1.00 × 4, 0.99 and minority 1.00, 0.99, 0.11, 0.09, 0.03; Co2, majority 1.00 × 4, 0.99 and minority 0.99 × 2, 0.12, 0.10, 0.03.", "The electrons with a U may settle in several states, and this is the lowest that a search found in this cell.", "The band gap is direct, at the zone-boundary point k = (0.5, 0.5, −0.5). The conduction bands are as low at the zone-boundary point k = (0, 0, 0.5), to within 0.01 eV. Here k is in the reciprocal axes of the conventional cell."]}, "run_times": {"relaxation_and_ground_state": ["The learned potential PET-OMat, first guess at the structure, which DFT may not use (60 atoms): 14 s on 4 vCPUs (Intel Xeon).", "r²SCAN+U+rVV10 single point, 2 runs (60 atoms, 16 k-points, spin-polarised): 48 to 76 s each on 4 vCPUs.", "r²SCAN+U+rVV10 single point, 7 runs (60 atoms, spin-polarised): from 3 s (12 k-points, light settings) to 5 s (72 k-points) on one H100 GPU, summing to 27 s.", "r²SCAN+U+rVV10 single point, 45 runs: from 9 s (60 atoms, 12 k-points, spin-polarised, light settings) to 71 s (60 atoms, 72 k-points, spin-polarised) on 16 vCPUs (AMD EPYC), summing to 23 min.", "r²SCAN+U+rVV10 search for the lowest filling of the orbitals, 4 runs (60 atoms, spin-polarised, light settings): from 76 s to 49 min (both of those: 6 k-points) on 4 vCPUs, summing to 67 min.", "r²SCAN+U+rVV10 relaxation (60 atoms, 16 k-points, spin-polarised, 9 steps): 68 s on 16 vCPUs (Intel Xeon).", "r²SCAN+U+rVV10 relaxation, 2 runs (60 atoms, spin-polarised): 4 s (16 k-points, 2 steps) and 8 s (12 k-points, 9 steps) on one H100 GPU.", "r²SCAN+U+rVV10 single point with band energies (60 atoms, 72 k-points, bands at 94 k-points, spin-polarised): 3.0 min on 16 vCPUs (Intel Xeon).", "r²SCAN+U+rVV10 single point with band energies (60 atoms, 72 k-points, bands at 60 k-points, spin-polarised): 5 s on one H100 GPU.", "Together these used 12 vCPU-hours and 44 s of an H100."]}}